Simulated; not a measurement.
{"formula": "RhInGa2", "space_group": "Cmcm", "property": "plasma frequency and Fermi velocity", "method": {"name": "r²SCAN", "program": "The DFT code and BoltzTraP2 26.3.1", "known_error": "In our tests on 28 metals, its plasma frequencies missed the measured ones by 13% in the median and were mostly too high, most of all in the magnets Fe and FeSn, at 1.7 and 2.6 times the measured."}, "notes": ["BoltzTraP2 interpolated the bands from 248 irreducible k-points. The sums over the Fermi surface are at 300 K, without spin–orbit coupling. The plasma frequency is Drude's, unscreened. All electrons are taken to have one mean free path λ, which isn't calculated. Correlations that make electrons heavier are left out."], "structure": {"cell": {"a": 3.619, "b": 9.379, "c": 8.148}, "sites": [["Rh", "4c", 0, 0.227, 0.25], ["In", "4c", 0, 0.9452, 0.25], ["Ga", "8f", 0, 0.3544, 0.5422]], "relaxed_in": "r²SCAN", "starting_structure": "a calculated one from the Alexandria database"}, "values": {"plasma_frequency_eV": 4.52, "rms_fermi_velocity_1e5_m_per_s": 6.84, "resistivity_times_mean_free_path_1e-16_ohm_m2": 17.5, "lowest_plasma_frequency_eV": 3.6, "highest_plasma_frequency_eV": 4.97, "resistivity_times_mean_free_path_along_best_axis_1e-16_ohm_m2": 15.0, "resistivity_times_mean_free_path_along_worst_axis_1e-16_ohm_m2": 25.7}, "ground_state": {"method": "r²SCAN", "program": "dft", "energy_above_hull_meV_per_atom": 11, "magnetic_order": "none"}, "notes_on_the_results": {"notes": ["The plasma frequency is 4.97 eV along c, 4.86 along a and 3.60 along b, with a root mean square of 4.52. On their own k-mesh, these sums have 0.29 states per eV and atom at the Fermi level.", "The resistivity times λ is 15.0 × 10⁻¹⁶ Ω m² along c, 15.2 along a and 25.7 along b, with a harmonic mean of 17.5."]}, "run_times": {"this_property": ["r²SCAN single point with band energies (8 atoms, 384 k-points, bands at 120 k-points): 23 s on 4 vCPUs (AMD EPYC).", "r²SCAN single point with band energies, 2 runs (8 atoms, 384 k-points): 11 s (bands at 320 k-points) and 13 s (bands at 248 k-points) on 16 vCPUs (AMD EPYC).", "BoltzTraP2, band interpolation and Boltzmann transport, 2 runs (8 atoms, 4 bands): 6 s (248 irreducible k-points) and 9 s (120 irreducible k-points) on 4 vCPUs (AMD EPYC).", "Together these used 8.9 vCPU-minutes."]}}